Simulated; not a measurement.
{"formula": "Na2Ag2PuSe4", "space_group": "C2/m", "property": "Bader charges", "method": {"name": "r²SCAN, with Bader's analysis of the density", "program": "our DFT code", "known_error": "In our tests on over 100 crystals, our DFT code's and VASP's mean charges of an element differed by 0.01 e in the median, and by about 0.3 e at most, in perchlorates, where our DFT code's match a calculation with all the electrons."}, "notes": ["Sites are numbered by element in the order of the structure's list, and are given only where an element's atoms differ by 0.05 e or more.", "A Bader charge is not an oxidation state: in a salt it's usually smaller, and in an alloy it also counts how the atoms share the space.", "Our own script averages the atoms' charges, and gives any maximum of the density on a bond between two like atoms of a non-metal or metalloid to those atoms.", "The values leave out spin–orbit coupling.", "The remaining notes are on the crystal's structure and ground state.", "A partly filled 5f shell has several states in r²SCAN, and a calculation can end in one that is up to 0.1 eV per atom above the lowest, with another gap and another ranking of the magnetic orders.", "r²SCAN puts the filled 5f levels of plutonium too high and the empty ones too low, so the real gap may be much wider than r²SCAN's.", "r²SCAN can choose the wrong magnetic order, or give one to a crystal that really has none."], "caution": "The crystal's structure or ground state is in some doubt; see the notes after the results.", "structure": {"cell": {"a": 15.019, "b": 4.18, "c": 7.689, "beta": 115.11}, "sites": [["Na", "4i", 0.1409, 0, 0.5557], ["Ag", "4i", 0.32, 0, 0.016], ["Pu", "2a", 0, 0, 0], ["Se", "4i", 0.209, 0, 0.2262], ["Se", "4i", 0.4946, 0, 0.74]], "relaxed_in": "r²SCAN", "starting_structure": "a calculated one from the Alexandria database"}, "values": {"mean_charges_e": {"Na": 0.87, "Ag": 0.2, "Pu": 1.78, "Se": -0.98}, "charges_of_unlike_sites_e": {"Se1": -0.93, "Se2": -1.04}, "mean_basin_volumes_Å3": {"Na": 10.4, "Ag": 20.6, "Pu": 19.9, "Se": 34.2}}, "ground_state": {"method": "r²SCAN", "program": "our DFT code", "energy_above_hull_meV_per_atom": 13, "magnetic_order": "antiferromagnetic"}, "notes_on_the_results": {"notes": ["The remaining notes are on the crystal's structure and ground state.", "The ground state's moments on plutonium are the spins alone, without the orbital moments that spin–orbit coupling brings. The real moments on plutonium, and their order, may be quite different, or they may vanish.", "The ground state's band edges weren't searched for again with spin–orbit coupling, so its gap with that may be too wide."]}, "run_times": {"this_property": ["Our DFT code, r²SCAN single point with Bader charges (18 atoms, 120 k-points, spin-polarised): 73 s on 16 vCPUs (Intel Xeon)."]}}